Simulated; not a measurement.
{"formula": "Ag5RhBr12", "space_group": "C2/m", "property": "electric field gradients and quadrupole couplings", "method": {"name": "r²SCAN+rVV10", "program": "dft", "known_error": "In our tests on 74 crystals, none a known magnet or with a U, 83 quadrupole couplings lay typically 10% from the measured ones, but small ones can be far off, and in four salts with nearly degenerate d orbitals Fe's Mössbauer splittings were mostly 1.6 to 3 times too large."}, "notes": ["The gradients are for atoms at rest. Vzz is the tensor's principal value of largest size. A coupling is the size of eQVzz/h, for the isotope's tabulated quadrupole moment Q (Stone, IAEA, INDC(NDS)-0833, 2021). A site's number counts its element's sites in the structure's order.", "The gradients are those of the magnetic state, whose order, uneven filling of the orbitals or slight distortion can give a site a gradient or an asymmetry that the structure's symmetry forbids. Where it makes a site's atoms differ, the largest is given. An NQR line leaves out the hyperfine field of that order, which would split it.", "The remaining notes are on the crystal's structure and ground state.", "Without a U, r²SCAN+rVV10 can turn an insulating oxide or halide with moments into a metal.", "r²SCAN+rVV10 can give a metal moments that are too large, or that the real one lacks, and can choose the wrong order."], "caution": "Some of these results are doubtful; see the notes after them.", "values": {"sites": {"Ag1": {"Vzz_1e21_V_per_m2": 4.83, "asymmetry": 0.06}, "Ag2": {"Vzz_1e21_V_per_m2": 5.12, "asymmetry": 0.02}, "Ag3": {"Vzz_1e21_V_per_m2": 2.26, "asymmetry": 0.38}, "Rh": {"Vzz_1e21_V_per_m2": -1.52, "asymmetry": 0.58}, "Br1": {"Vzz_1e21_V_per_m2": 29.3, "asymmetry": 0.0, "Vzz_axis": "towards a neighbouring Rh", "isotope": "79Br", "quadrupole_coupling_size_MHz": 219, "highest_NQR_line_MHz": 109}, "Br2": {"Vzz_1e21_V_per_m2": 17.0, "asymmetry": 0.2, "Vzz_axis": "towards a neighbouring Ag", "isotope": "79Br", "quadrupole_coupling_size_MHz": 127, "highest_NQR_line_MHz": 64.0}, "Br3": {"Vzz_1e21_V_per_m2": 27.2, "asymmetry": 0.47, "Vzz_axis": "towards a neighbouring Rh", "isotope": "79Br", "quadrupole_coupling_size_MHz": 203, "highest_NQR_line_MHz": 105}, "Br4": {"Vzz_1e21_V_per_m2": 14.7, "asymmetry": 0.37, "Vzz_axis": "towards a neighbouring Ag", "isotope": "79Br", "quadrupole_coupling_size_MHz": 110, "highest_NQR_line_MHz": 56.0}}}, "structure": {"cell": {"a": 6.675, "b": 11.935, "c": 12.072, "beta": 99.8}, "sites": [["Ag", "2a", 0, 0, 0], ["Ag", "4g", 0, 0.3306, 0], ["Ag", "4h", 0, 0.1647, 0.5], ["Rh", "2d", 0, 0.5, 0.5], ["Br", "4i", 0.1633, 0, 0.3735], ["Br", "4i", 0.2706, 0, 0.8708], ["Br", "8j", 0.1191, 0.3527, 0.3807], ["Br", "8j", 0.2284, 0.1684, 0.132]], "relaxed_in": "r²SCAN+rVV10", "starting_structure": "a calculated one from the Alexandria database"}, "ground_state": {"method": "r²SCAN+rVV10", "program": "dft", "energy_above_hull_meV_per_atom": 35, "magnetic_order": "ferromagnetic", "kind_of_order_is_decided_in_this_method": false}, "notes_on_the_results": {"notes": ["By Löwdin's projections, Br1's p orbital along the axis of Vzz holds 1.59 electrons, and the two across it 1.86 each on average; Br2's p orbital along the axis of Vzz holds 1.70 electrons, and the two across it 1.85 each on average; Br3's p orbital along the axis of Vzz holds 1.60 electrons, and the two across it 1.84 each on average. These counts move charge from anions to cations, so they compare only between sites with like neighbours, and to about 0.03 electron. In our tests such counts followed large changes of a gradient, but not always those of about 10%.", "At Ag1, Ag2, Ag3 and Rh, a coarser mesh of k-points may change the gradient by up to a quarter, or by 0.04 × 10²¹ V/m² where it is small.", "The remaining notes are on the crystal's structure and ground state.", "The magnetic order is undecided, since the lowest states are too close to rank with confidence."]}, "run_times": {"this_property": ["r²SCAN+rVV10 single point with electric field gradients, 2 runs (18 atoms, spin-polarised): 2.6 min (245 k-points) and 2.9 min (405 k-points) on 16 vCPUs (Intel Xeon).", "r²SCAN+rVV10 single point (18 atoms, 240 k-points, spin-polarised): 3.2 min on 16 vCPUs (Intel Xeon).", "Together these used 2.3 vCPU-hours."]}}